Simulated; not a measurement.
{"material": "amorphous Si₇₀Al₃₀ oxynitride with 20% N", "family": "silicate glasses and oxynitrides", "design": {"base": "Si", "second": "Al", "second_percent": 30, "third": null, "third_percent": 0, "fourth": null, "fourth_percent": 0, "nitrogen": 20}, "nominal_atomic_percent": {"Al": 11.19, "N": 12.54, "O": 50.17, "Si": 26.1}, "method": "The learned potential PET-MAD-S 1.6 cooled 6 melts of about 101 atoms (starting temperature 3800 to 4500 K) at 83 to 98 K/ps, with its pressure corrected to DFT's, to 45% of their starting temperature, and then to 300 K in a few ps. r²SCAN+rVV10 then relaxed each glass's atoms and volume at 0 K. Springs kept the hot anions from pairing. So fast a quench leaves more disorder than a real glass has, and the composition may really crystallise or unmix. VASP then calculated the cells in r²SCAN+rVV10 at one k-point, without spin. A cell counts as relaxed if no force is over 0.15 eV/Å. A learned potential proposes how the ions follow a strain or a field, and directions in which it slides are pinned. That can leave one cell's modulus a fifth too high. The moduli are Voigt's averages, an upper bound. Neighbours are counted within 1.32 times the cation's usual distance to its three nearest anions, and their means are over the cations. The mean bond length averages each kind of bond's median. The formation energy is from the elements' crystals and molecules, whose runs had their own cutoff and k-meshes, with no correction. The electrons' responses are plain r²SCAN's. The spectrum is of independent electrons on a finer mesh, with the empty bands raised by HSE06's shift. Tauc's line is fitted where α is 30,000 to 200,000 per cm, and no gap is given where it ends well below the cells' lowest transitions. The index is at 633 nm, from ε∞ in a finite field, with that spectrum's dispersion.", "check_against_measurements": {"summary": "Against measurements on dense films and bulk glasses of oxides and oxynitrides, this method's mean error, and its root-mean-square error in a change, were: density 1% low and 5% (45 cases); Young's modulus 18% low and 21% (29 cases); index 1% high and 3% (34 cases); dielectric constant κ 3% low and 37% (76 cases); Tauc gap 13% low and 23% (31 cases, and 1 with no value). Over amorphous materials of all sorts, they were 1% high and 2% for 50 bond lengths, and 1% high and 13% for 53 coordination numbers. No formation energy or thermal conductivity was compared.", "properties": {"density": {"bar": "met", "least_change_taken_as_resolved": "12%"}, "Young's modulus": {"bar": "missed, with an error in a change of 21% (23% among films), against a bar of 11% and 64% for predicting no change", "least_change_taken_as_resolved": "26%"}, "refractive index": {"bar": "missed, with an error in a change of 4.1% among films, against a bar of 3.5% and 19% for predicting no change", "least_change_taken_as_resolved": "7%"}, "dielectric constant κ": {"bar": "missed, with an error in a change of 37% (45% among films), against a bar of 15% and 90% for predicting no change", "least_change_taken_as_resolved": "57%"}, "Tauc gap": {"bar": "missed, with an error in a change of 23%, against a bar of 9% and 39% for predicting no change", "least_change_taken_as_resolved": "26%"}, "mean bond length": {"bar": "missed, with an error in a change of 2.7% among films, against a bar of 2% and 22% for predicting no change", "least_change_taken_as_resolved": "4%"}, "mean coordination number": {"bar": "missed, with an error in a change of 13% (15% among films), against a bar of 10% and 69% for predicting no change", "least_change_taken_as_resolved": "17%"}}}, "density_g_per_cm3": {"mean": 2.547, "standard_error": 0.071, "cells": 6}, "youngs_modulus_gpa": {"mean": 100.478, "standard_error": 8.632, "cells": 6}, "refractive_index": {"mean": 1.596, "standard_error": 0.009, "cells": 4}, "static_dielectric_constant": {"mean": 5.401, "standard_error": 0.191, "cells": 4}, "tauc_gap_ev": {"mean": 5.688, "standard_error": 0.195, "cells": 4}, "mean_coordination": {"mean": 4.013, "standard_error": 0.037, "cells": 6}, "mean_bond_length_angstrom": {"mean": 1.695, "standard_error": 0.004, "cells": 6}, "formation_energy_ev_per_atom": {"mean": -2.559, "standard_error": 0.011, "cells": 6}, "reuss_lower_bound_on_youngs_modulus_gpa": 87.008, "neighbours": {"Al": {"N": {"number": 1.074, "median_distance_angstrom": 1.85}, "O": {"number": 2.956, "median_distance_angstrom": 1.775}}, "N": {"Al": {"number": 0.961, "median_distance_angstrom": 1.85}, "Si": {"number": 2.145, "median_distance_angstrom": 1.725}}, "O": {"Al": {"number": 0.661, "median_distance_angstrom": 1.775}, "Si": {"number": 1.546, "median_distance_angstrom": 1.626}}, "Si": {"N": {"number": 1.032, "median_distance_angstrom": 1.725}, "O": {"number": 2.975, "median_distance_angstrom": 1.626}}}, "spectrum": {"note": "Near and below the gap it includes the defect states that so fast a quench leaves.", "photon_energy_ev": [4.7, 5.2, 5.7, 6.2, 6.7, 7.2, 7.7, 8.2, 8.7], "epsilon_2": [0.0, 0.006, 0.031, 0.08, 0.214, 0.343, 0.535, 0.804, 1.08]}, "notes_on_the_results": {"remarks": ["HSE06's highest filled and lowest empty levels at Γ, which may be a defect's, lie 4.99, 5.23, 4.71, 4.85 eV apart in the cells. It puts the six levels on each side of the gap 1.01 eV further apart, on average, than r²SCAN does.", "Tauc's line is fitted to the cells' mean r²SCAN spectrum of independent electrons, raised by that much, where α is 30,000 to 200,000 cm⁻¹. α first reaches 10,000 cm⁻¹ at 6.05 eV and 100,000 cm⁻¹ at 7.50 eV.", "The cells' own indices are 1.614, 1.600, 1.570, 1.599, and those cells' mean density is 2.464 g/cm³."]}, "run_times": ["melt and quench on the learned potential PET-MAD-S 1.6 (with VASP's single points, to correct its pressure), 6 runs (99 to 102 atoms): 4,053 to 7,033 s each on 4 vCPUs (AMD EPYC).", "r²SCAN+rVV10 relaxation in VASP, 6 runs (99 to 102 atoms): 132 to 556 s each on 16 vCPUs (AMD EPYC, Intel Xeon).", "r²SCAN response to a field in VASP, 4 runs (99 to 102 atoms): 848 to 1,793 s each on 16 vCPUs (AMD EPYC, Intel Xeon).", "r²SCAN response to a field in VASP (again, by damped steps, as the Born charges had missed their sum rule), 2 runs (102 atoms): 1,173 to 4,031 s each on 16 vCPUs (AMD EPYC).", "r²SCAN+rVV10 force constants in VASP, 4 runs (99 to 102 atoms): 459 to 574 s each on 16 vCPUs (AMD EPYC, Intel Xeon).", "r²SCAN+rVV10 elastic constants in VASP, 6 runs (99 to 102 atoms): 558 to 1,113 s each on 16 vCPUs (AMD EPYC, Intel Xeon).", "HSE06 levels in VASP, 4 runs (99 to 102 atoms): 126 to 255 s each on 16 vCPUs (AMD EPYC).", "r²SCAN optical spectrum in VASP, 4 runs (99 to 102 atoms): 358 to 476 s each on 16 vCPUs (AMD EPYC, Intel Xeon)."]}